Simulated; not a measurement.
{"series": "Monolayers with Zr on the site of a cation", "what_changes": "the host", "about": "These values are gathered from the members' own records, and the series may have further members that aren't given here. A pair of members is compared in the methods that have both. The methods disagree on it if two put it in opposite orders, each by more than any stated margin, and it's otherwise too close to tell if one is within that margin. Signs are counted likewise. A percentage is null where the mean size is within the margin. Agreement between methods doesn't show that they're right.", "quantities": [{"quantity": "the neutral defect's formation energy, with every element from its own phase, in eV", "methods_and_checks": ["Plane-wave DFT, of single defects or pairs in free-standing monolayers, in cells of 72 to 252 sites at Γ, with no spin–orbit coupling. Each charge's lowest shape and spin was searched for, and charged cells are corrected to a lone defect. HSE06, r²SCAN+rVV10 and rev-vdW-DF2 are relaxed on their own lattices. The screened hybrid, whose exact exchange follows the sheet's screening, is a single point on HSE06's structure. X_Y is X on a site of Y, v a vacancy, ad an adatom and i an interstitial. The levels missed their lab check, by about 15% of the gap against 12 that were measured on substrates, and ordered those no better than chance. HSE06's type of doping was right in 24 of 26 cases. No formation energy was checked against a measurement."], "members": [{"member": "Zr_Mo in MoS₂", "HSE06": -0.15, "r²SCAN+rVV10": -0.41, "rev-vdW-DF2": -0.19}, {"member": "Zr_W in WS₂", "HSE06": -0.39, "r²SCAN+rVV10": -0.64, "rev-vdW-DF2": -0.43}, {"member": "Zr_W in WSe₂", "HSE06": -0.98, "r²SCAN+rVV10": -1.19, "rev-vdW-DF2": -0.92}, {"member": "Zr_Mo in MoSe₂", "HSE06": -0.61, "r²SCAN+rVV10": -0.76, "rev-vdW-DF2": -0.49}, {"member": "Zr_Mo in MoTe₂", "HSE06": -1.03, "r²SCAN+rVV10": -1.09, "rev-vdW-DF2": -0.83}, {"member": "Zr_B in h-BN", "note": "The defect bends or strains the whole cell, so its energies depend on the cell's size, and a substrate would change them.", "HSE06": 4.16, "r²SCAN+rVV10": 4.08, "rev-vdW-DF2": 4.15}, {"member": "Zr_In in InSe", "HSE06": 0.21, "r²SCAN+rVV10": 0.28, "rev-vdW-DF2": 0.27}, {"member": "Zr_Hf in HfS₂", "HSE06": 0.03, "r²SCAN+rVV10": 0.03, "rev-vdW-DF2": 0.02}, {"member": "Zr_Hf in HfSe₂", "HSE06": -0.05, "r²SCAN+rVV10": -0.08, "rev-vdW-DF2": -0.07}, {"member": "Zr_Pt in PtSe₂", "note": "Its reservoir is a metal that HSE06 suits poorly.", "HSE06": -2.56, "r²SCAN+rVV10": -2.85, "rev-vdW-DF2": -2.49}, {"member": "Zr_Pt in PtS₂", "note": "Its reservoir is a metal that HSE06 suits poorly.", "HSE06": -3.2, "r²SCAN+rVV10": -3.43, "rev-vdW-DF2": -3.09}, {"member": "Zr_Sn in SnS₂", "HSE06": -3.35, "r²SCAN+rVV10": -3.21, "rev-vdW-DF2": -2.97}, {"member": "Zr_Pd in PdSe₂", "note": "Its reservoir is a metal that HSE06 suits poorly.", "HSE06": -1.09, "r²SCAN+rVV10": -1.68, "rev-vdW-DF2": -1.39}, {"member": "Zr_Ge in GeSe", "note": "At the charge 0 the same atoms were 0.4 eV lower as another defect, in HSE06, which isn't counted.", "HSE06": -1.79, "r²SCAN+rVV10": -1.7, "rev-vdW-DF2": -1.38}, {"member": "Zr_Mo in MoSSe", "HSE06": -0.48, "r²SCAN+rVV10": -0.69, "rev-vdW-DF2": -0.47}, {"member": "Zr_W in WSSe", "HSE06": -0.76, "r²SCAN+rVV10": -0.99, "rev-vdW-DF2": -0.75}, {"member": "Zr_W in WTe₂", "HSE06": -1.61, "r²SCAN+rVV10": -1.76, "rev-vdW-DF2": -1.48}], "agreement": {"margin": 0.1, "all methods": {"on_each_member's_sign": {"agree": 15, "disagree": 0, "too_close_to_tell": 2}, "on_each_pair's_order": {"agree": 124, "disagree": 1, "too_close_to_tell": 11}}, "r²SCAN+rVV10 against HSE06": {"on_each_member's_sign": {"agree": 15, "disagree": 0, "too_close_to_tell": 2}, "on_each_pair's_order": {"agree": 125, "disagree": 1, "too_close_to_tell": 10}, "mean_difference": -0.144, "mean_absolute_difference_as_percent_of_the_mean_size": 13.5, "mean_absolute_difference_in_changes_between_members_as_percent_of_their_mean_size": 11.4}, "rev-vdW-DF2 against HSE06": {"on_each_member's_sign": {"agree": 15, "disagree": 0, "too_close_to_tell": 2}, "on_each_pair's_order": {"agree": 124, "disagree": 1, "too_close_to_tell": 11}, "mean_difference": 0.0671, "mean_absolute_difference_as_percent_of_the_mean_size": 8.8, "mean_absolute_difference_in_changes_between_members_as_percent_of_their_mean_size": 10.1}}}, {"quantity": "the (+1/0) level, in eV above the middle of each method's own gap", "methods_and_checks": ["Plane-wave DFT, of single defects or pairs in free-standing monolayers, in cells of 72 to 252 sites at Γ, with no spin–orbit coupling. Each charge's lowest shape and spin was searched for, and charged cells are corrected to a lone defect. HSE06, r²SCAN+rVV10 and rev-vdW-DF2 are relaxed on their own lattices. The screened hybrid, whose exact exchange follows the sheet's screening, is a single point on HSE06's structure. X_Y is X on a site of Y, v a vacancy, ad an adatom and i an interstitial. The levels missed their lab check, by about 15% of the gap against 12 that were measured on substrates, and ordered those no better than chance. HSE06's type of doping was right in 24 of 26 cases. No formation energy was checked against a measurement."], "members": [{"member": "Zr_Mo in MoS₂", "note": "HSE06's gap is 2.22 eV.", "HSE06": -1.14, "screened hybrid": -1.11, "r²SCAN+rVV10": -1.1, "rev-vdW-DF2": -1.11}, {"member": "Zr_W in WS₂", "note": "HSE06's gap is 2.36 eV. The defect overlaps its images, so this value depends on the cell's size. In r²SCAN+rVV10 it moves by -0.17 eV from Γ to the zone's boundary.", "HSE06": -1.29, "screened hybrid": -1.25, "r²SCAN+rVV10": -1.18}, {"member": "Zr_W in WSe₂", "note": "HSE06's gap is 2.08 eV.", "HSE06": -1.14, "screened hybrid": -1.1, "r²SCAN+rVV10": -1.04, "rev-vdW-DF2": -1.03}, {"member": "Zr_Mo in MoSe₂", "note": "HSE06's gap is 1.98 eV.", "HSE06": -1.01, "screened hybrid": -0.98, "r²SCAN+rVV10": -0.94, "rev-vdW-DF2": -0.94}, {"member": "Zr_Mo in MoTe₂", "note": "HSE06's gap is 1.57 eV.", "HSE06": -0.78, "screened hybrid": -0.75, "r²SCAN+rVV10": -0.73, "rev-vdW-DF2": -0.78}, {"member": "Zr_B in h-BN", "note": "HSE06's gap is 5.67 eV.", "HSE06": -0.77, "screened hybrid": -0.67, "r²SCAN+rVV10": -1.05, "rev-vdW-DF2": -0.72}, {"member": "Zr_In in InSe", "note": "HSE06's gap is 2.27 eV.", "HSE06": 0.25, "screened hybrid": 0.22, "r²SCAN+rVV10": 0.17, "rev-vdW-DF2": 0.38}, {"member": "Zr_Hf in HfS₂", "note": "No such level was found in or near the gap."}, {"member": "Zr_Hf in HfSe₂", "note": "No such level was found in or near the gap."}, {"member": "Zr_Pt in PtSe₂", "note": "HSE06's gap is 1.98 eV.", "HSE06": -1.11, "screened hybrid": -1.03, "r²SCAN+rVV10": -0.93, "rev-vdW-DF2": -0.81}, {"member": "Zr_Pt in PtS₂", "note": "HSE06's gap is 2.69 eV.", "HSE06": -1.39, "screened hybrid": -1.32, "r²SCAN+rVV10": -1.17, "rev-vdW-DF2": -1.04}, {"member": "Zr_Sn in SnS₂", "note": "HSE06's gap is 2.52 eV. In HSE06 and the screened hybrid the perfect sheet's own level for trapped holes is deeper than this one or within 0.2 eV of it, so in this step the defect holds them little better, if at all. In HSE06 the charge +1 is never the lowest (negative U).", "HSE06": -1.43, "screened hybrid": -1.46}, {"member": "Zr_Pd in PdSe₂", "note": "HSE06's gap is 2.21 eV. At the charge +1, r²SCAN+rVV10 has another shape or spin than HSE06, and rev-vdW-DF2 starts from that. At the charge +1 the carrier is lower when spread over the cell in r²SCAN+rVV10, where a higher state that holds it is counted.", "HSE06": -1.42, "screened hybrid": -1.34, "r²SCAN+rVV10": -1.6, "rev-vdW-DF2": -1.53}, {"member": "Zr_Ge in GeSe", "note": "HSE06's gap is 1.91 eV. At the charge 0 the same atoms were 0.4 eV lower as another defect, in HSE06, which isn't counted. In HSE06 the charge +1 is never the lowest (negative U).", "HSE06": -0.76, "screened hybrid": -0.77, "r²SCAN+rVV10": -0.77, "rev-vdW-DF2": -0.67}, {"member": "Zr_Mo in MoSSe", "note": "HSE06's gap is 2.10 eV.", "HSE06": -1.03, "screened hybrid": -1.01, "r²SCAN+rVV10": -1.0, "rev-vdW-DF2": -1.03}, {"member": "Zr_W in WSSe", "note": "HSE06's gap is 2.24 eV.", "HSE06": -1.19, "screened hybrid": -1.16, "r²SCAN+rVV10": -1.11, "rev-vdW-DF2": -1.12}, {"member": "Zr_W in WTe₂", "note": "HSE06's gap is 1.53 eV. At the charge +1, r²SCAN+rVV10 has another shape or spin than HSE06, and rev-vdW-DF2 starts from that.", "HSE06": -0.86, "screened hybrid": -0.83, "r²SCAN+rVV10": -0.76}], "agreement": {"margin": 0.1, "all methods": {"on_each_member's_sign": {"agree": 15, "disagree": 0}, "on_each_pair's_order": {"agree": 67, "disagree": 3, "too_close_to_tell": 35}}, "screened hybrid against HSE06": {"on_each_member's_sign": {"agree": 15, "disagree": 0}, "on_each_pair's_order": {"agree": 82, "disagree": 0, "too_close_to_tell": 23}, "mean_difference": 0.034, "mean_absolute_difference_as_percent_of_the_mean_size": 4.2, "mean_absolute_difference_in_changes_between_members_as_percent_of_their_mean_size": 10.2}, "r²SCAN+rVV10 against HSE06": {"on_each_member's_sign": {"agree": 14, "disagree": 0}, "on_each_pair's_order": {"agree": 61, "disagree": 2, "too_close_to_tell": 28}, "mean_difference": 0.0307, "mean_absolute_difference_as_percent_of_the_mean_size": 10.8, "mean_absolute_difference_in_changes_between_members_as_percent_of_their_mean_size": 35.3}, "rev-vdW-DF2 against HSE06": {"on_each_member's_sign": {"agree": 12, "disagree": 0}, "on_each_pair's_order": {"agree": 42, "disagree": 0, "too_close_to_tell": 24}, "mean_difference": 0.0908, "mean_absolute_difference_as_percent_of_the_mean_size": 10.9, "mean_absolute_difference_in_changes_between_members_as_percent_of_their_mean_size": 31.4}}}, {"quantity": "the (0/-1) level, in eV above the middle of each method's own gap", "methods_and_checks": ["Plane-wave DFT, of single defects or pairs in free-standing monolayers, in cells of 72 to 252 sites at Γ, with no spin–orbit coupling. Each charge's lowest shape and spin was searched for, and charged cells are corrected to a lone defect. HSE06, r²SCAN+rVV10 and rev-vdW-DF2 are relaxed on their own lattices. The screened hybrid, whose exact exchange follows the sheet's screening, is a single point on HSE06's structure. X_Y is X on a site of Y, v a vacancy, ad an adatom and i an interstitial. The levels missed their lab check, by about 15% of the gap against 12 that were measured on substrates, and ordered those no better than chance. HSE06's type of doping was right in 24 of 26 cases. No formation energy was checked against a measurement."], "members": [{"member": "Zr_Mo in MoS₂", "note": "HSE06's gap is 2.22 eV.", "HSE06": -0.23, "screened hybrid": -0.22, "r²SCAN+rVV10": -0.2, "rev-vdW-DF2": -0.22}, {"member": "Zr_W in WS₂", "note": "HSE06's gap is 2.36 eV.", "HSE06": -0.36, "screened hybrid": -0.33, "r²SCAN+rVV10": -0.3, "rev-vdW-DF2": -0.31}, {"member": "Zr_W in WSe₂", "note": "HSE06's gap is 2.08 eV.", "HSE06": -0.34, "screened hybrid": -0.31, "r²SCAN+rVV10": -0.27, "rev-vdW-DF2": -0.28}, {"member": "Zr_Mo in MoSe₂", "note": "HSE06's gap is 1.98 eV.", "HSE06": -0.25, "screened hybrid": -0.22, "r²SCAN+rVV10": -0.19, "rev-vdW-DF2": -0.23}, {"member": "Zr_Mo in MoTe₂", "note": "HSE06's gap is 1.57 eV.", "HSE06": -0.18, "screened hybrid": -0.16, "r²SCAN+rVV10": -0.14, "rev-vdW-DF2": -0.17}, {"member": "Zr_B in h-BN", "note": "HSE06's gap is 5.67 eV. In HSE06, the screened hybrid, r²SCAN+rVV10 and r²SCAN+rVV10 with spin–orbit coupling electrons reach far into the cell's vacuum, so that state may not be bound.", "HSE06": 2.53, "screened hybrid": 2.72, "r²SCAN+rVV10": 2.23}, {"member": "Zr_In in InSe", "note": "HSE06's gap is 2.27 eV.", "HSE06": 1.23, "screened hybrid": 1.3, "r²SCAN+rVV10": 1.07, "rev-vdW-DF2": 0.96}, {"member": "Zr_Hf in HfS₂", "note": "No such level was found in or near the gap."}, {"member": "Zr_Hf in HfSe₂", "note": "No such level was found in or near the gap."}, {"member": "Zr_Pt in PtSe₂", "note": "HSE06's gap is 1.98 eV.", "HSE06": 1.1, "screened hybrid": 1.11, "r²SCAN+rVV10": 1.05}, {"member": "Zr_Pt in PtS₂", "note": "HSE06's gap is 2.69 eV.", "HSE06": 1.4, "screened hybrid": 1.35, "r²SCAN+rVV10": 1.32}, {"member": "Zr_Sn in SnS₂", "note": "HSE06's gap is 2.52 eV.", "HSE06": 1.28, "screened hybrid": 1.32, "r²SCAN+rVV10": 1.08}, {"member": "Zr_Pd in PdSe₂", "note": "HSE06's gap is 2.21 eV.", "HSE06": 1.02, "screened hybrid": 0.92, "r²SCAN+rVV10": 0.85, "rev-vdW-DF2": 0.83}, {"member": "Zr_Ge in GeSe", "note": "HSE06's gap is 1.91 eV. At the charge 0 the same atoms were 0.4 eV lower as another defect, in HSE06, which isn't counted.", "HSE06": 0.43, "screened hybrid": 0.4, "r²SCAN+rVV10": 0.37}, {"member": "Zr_Mo in MoSSe", "note": "HSE06's gap is 2.10 eV.", "HSE06": -0.2, "screened hybrid": -0.17, "r²SCAN+rVV10": -0.16, "rev-vdW-DF2": -0.18}, {"member": "Zr_W in WSSe", "note": "HSE06's gap is 2.24 eV.", "HSE06": -0.32, "screened hybrid": -0.29, "r²SCAN+rVV10": -0.26, "rev-vdW-DF2": -0.28}, {"member": "Zr_W in WTe₂", "note": "HSE06's gap is 1.53 eV.", "HSE06": -0.23, "screened hybrid": -0.2, "r²SCAN+rVV10": -0.17, "rev-vdW-DF2": -0.15}], "agreement": {"margin": 0.1, "all methods": {"on_each_member's_sign": {"agree": 15, "disagree": 0}, "on_each_pair's_order": {"agree": 76, "disagree": 0, "too_close_to_tell": 29}}, "screened hybrid against HSE06": {"on_each_member's_sign": {"agree": 15, "disagree": 0}, "on_each_pair's_order": {"agree": 83, "disagree": 0, "too_close_to_tell": 22}, "mean_difference": 0.0227, "mean_absolute_difference_as_percent_of_the_mean_size": 6.3, "mean_absolute_difference_in_changes_between_members_as_percent_of_their_mean_size": 6.3}, "r²SCAN+rVV10 against HSE06": {"on_each_member's_sign": {"agree": 15, "disagree": 0}, "on_each_pair's_order": {"agree": 80, "disagree": 0, "too_close_to_tell": 25}, "mean_difference": -0.04, "mean_absolute_difference_as_percent_of_the_mean_size": 13.0, "mean_absolute_difference_in_changes_between_members_as_percent_of_their_mean_size": 13.3}, "rev-vdW-DF2 against HSE06": {"on_each_member's_sign": {"agree": 10, "disagree": 0}, "on_each_pair's_order": {"agree": 23, "disagree": 0, "too_close_to_tell": 22}, "mean_difference": -0.017, "mean_absolute_difference_as_percent_of_the_mean_size": 17.2, "mean_absolute_difference_in_changes_between_members_as_percent_of_their_mean_size": 21.0}}}]}